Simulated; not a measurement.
{"formula": "(H3O)NO3", "space_group": "Pna2_1", "property": "spin–orbit splittings at the band edges", "method": {"name": "r²SCAN with spin–orbit coupling", "program": "dft", "known_error": "In our tests on 11 semiconductors with no atom heavier than tellurium, r²SCAN's split-off energies were typically 5% under the measured ones (in Carrier and Wei, arXiv:cond-mat/0403409), while its gaps are usually too narrow, and its spin splittings have had only one test against measurement (Sakano et al., arXiv:1205.3005)."}, "notes": ["The bands, and so the gap, were made self-consistent with spin–orbit coupling, with no atom moved.", "Coordinates of k are in the reciprocal axes of the conventional cell.", "The remaining notes are on the crystal's structure and ground state.", "In a crystal of molecules, the gap in r²SCAN+rVV10 was typically 35 to 45% narrower than by G₀W₀ in our tests."], "caution": "The crystal's structure or ground state is in some doubt; see the notes after the results.", "structure": {"cell": {"a": 6.065, "b": 8.47, "c": 5.391}, "sites": [["N", "4a", 0.201, 0.0927, 0], ["H", "4a", 0.0823, 0.2468, 0.3237], ["H", "4a", 0.1109, 0.3621, 0.5716], ["H", "4a", 0.1182, 0.1695, 0.6063], ["O", "4a", 0.0473, 0.2585, 0.5076], ["O", "4a", 0.1081, 0.222, 0.04], ["O", "4a", 0.2141, 0.04, 0.7832], ["O", "4a", 0.2188, 0.5156, 0.6766]], "relaxed_in": "r²SCAN+rVV10", "starting_structure": "a calculated one from the Materials Project"}, "values": {"r²SCAN_gap_without_the_coupling_eV": 4.43, "r²SCAN_gap_with_the_coupling_eV": 4.43, "valence_top_at": "zone-boundary point k = (0, 0.5, 0)", "conduction_bottom_at": "Γ", "valence_spin_splitting_meV": 0, "conduction_spin_splitting_meV": 0, "conduction_spin_splitting_coefficient_α_eV_Å": "under 0.05"}, "ground_state": {"method": "r²SCAN+rVV10", "program": "dft", "energy_above_hull_meV_per_atom": 0, "magnetic_order": "none"}, "notes_on_the_results": {"notes": ["Without the coupling, neither edge is a threefold level that lies clear of the other bands, so no split-off energy is given.", "Spins at the valence edge: the band's two branches lie within 1 meV of each other. At the zone-boundary point k = (0, 0.5, 0) the level is fourfold, or nearly, so no one linear coefficient describes it.", "Spins at the conduction edge: the band's two branches lie within 1 meV of each other. Near Γ they have no splitting that is linear in k, or one with a coefficient under 0.05 eV Å.", "The remaining notes are on the crystal's structure and ground state.", "Learned potentials relaxed some other structures of this formula and put them higher, and DFT didn't calculate them, so one may still be lower."]}, "run_times": {"this_property": ["r²SCAN single point (32 atoms, 36 k-points): 11 s on 4 vCPUs (AMD EPYC).", "r²SCAN single point (32 atoms, 144 k-points): 9 s on 16 vCPUs (AMD EPYC).", "r²SCAN single point with band energies (32 atoms, 36 k-points, bands at 72 k-points): 11 s on 16 vCPUs (AMD EPYC).", "r²SCAN single point with band energies (32 atoms, 36 k-points, bands at 9 k-points): 14 s on 4 vCPUs (AMD EPYC).", "r²SCAN+SOC single point with band energies (32 atoms, 36 k-points, with a search for the band edges over many further k-points): 57 s on 16 vCPUs (AMD EPYC).", "Together these used 22 vCPU-minutes."]}}